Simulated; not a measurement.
{"material": "monolayer WS₂ on Td-WTe₂", "family": "contacts to monolayer semiconductors", "design": {"channel": "WS2", "contact": "Td-WTe2", "face": null}, "system": "monolayer WS₂ on Td-WTe₂", "channel": "WS₂", "contact": "Td-WTe₂", "contact_structure": "Td, of 1T′ sheets", "contact_face": "(001)", "method": "One unstrained sheet on a slab of the contact, relaxed in r²SCAN+rVV10 by our DFT code, with 0.1 eV of Gaussian smearing, from a structure that the learned potential PET-MAD had chosen and relaxed. The free sheet's HSE06 band edges, with spin–orbit shifts from r²SCAN in VASP, are placed by the electrostatic potential at the sheet's innermost atoms. The values are the cells' weighted mean.", "check_against_measurements": {"summary": "Against published spectra of 18 monolayers on clean conductors (such as those of Bruix et al.), hole barriers were 0.20 eV off (root mean square, and 0.64 at worst), and the change from one channel to another 0.13 eV off, while three monolayer transistors' electron barriers (Xing et al. and Liu et al.) were 0.16 to 0.63 eV under the calculated ones. The change from one contact to another is much less sure: in those spectra it was 0.23 eV off, no better than predicting no change (0.20), and in devices, mostly of thicker flakes that were calculated as one sheet, it was 0.34 eV off against 0.42, a gain that rests on one laboratory's series, with only 5 of 14 large calculated changes measured at half their size or more. One more measured contact gave no result, as its relaxation didn't settle. A later comparison, with one spectrum each of MoSSe, WSSe, PtTe₂, phosphorene, arsenene and PbI₂ (such as that of Sakano et al.), was worse: their hole barriers were 0.38 eV off (0.73 for phosphorene), and a change of channel 0.41 eV, against 0.73 for predicting none. Beyond those, only the dichalcogenides of Mo and W, PtSe₂, InSe and GaSe were compared. The other properties, the metallic compounds and most of the other contacts weren't.", "properties": {"electron barrier": {"bar": "missed, with an error of 0.23 eV in a change of contact in spectra, against 0.20 for predicting no change, though it met the bar in devices and, over all the spectra, for a change of channel", "least_change_taken_as_resolved": "0.45 eV"}, "hole barrier": {"bar": "missed, with an error of 0.23 eV in a change of contact in spectra, against 0.20 for predicting no change, though it met the bar in devices and, over all the spectra, for a change of channel", "least_change_taken_as_resolved": "0.45 eV"}}, "failed": {"a barrier's change between two contacts, against spectra": "an error in a change of 0.23 eV, against a bar of 0.40 and 0.20 for predicting no change, though it beat that against devices"}}, "limits": "This is an ideal, clean and static contact to an undoped sheet, unlike a metal that is evaporated straight onto one. The free sheet's edges are moved rigidly, which leaves out the contact's screening of the gap and the mixing of their states. Barriers read from transistors can be far lower. Only Fe, Co and Ni have spin, and no charge density wave is looked for. The sheet can shift one thin slab's work function by up to about 0.3 eV.", "definitions": "The electron barrier is the sheet's conduction edge less the Fermi level, and the hole barrier the Fermi level less its valence edge. The spacing is between the two facing planes of atoms. The work of separation parts the two without letting either relax.", "free_sheet": {"lattice_A": [3.17, 3.17], "ionisation_energy_eV": 5.89, "electron_affinity_eV": 3.823}, "values": {"electron_barrier_eV": 0.852, "hole_barrier_eV": 1.214, "work_function_of_slab_underside_eV": 4.607, "vacuum_level_change_on_adding_sheet_eV": 0.079, "rigid_work_of_separation_J_per_m2": 0.268, "spacing_between_outer_planes_A": 3.453}, "cells": [{"contact_thickness": "2 layers", "contact_strains": [0.0272, -0.0083], "area_A2": 156.6, "weight": 0.332, "values": {"electron_barrier_eV": 0.975, "hole_barrier_eV": 1.091, "work_function_of_slab_underside_eV": 4.735, "vacuum_level_change_on_adding_sheet_eV": 0.074, "rigid_work_of_separation_J_per_m2": 0.266, "spacing_between_outer_planes_A": 3.457}, "largest_force_eV_per_A": 0.028, "structure_from_learned_potential": {"cell_A": [[9.509, 0.0, 0.0], [0.0, 16.469, 0.0], [0.0, 0.0, 31.994]], "symbols": ["W", "S", "S", "W", "S", "S", "W", "S", "S", "W", "S", "S", "W", "S", "S", "W", "S", "S", "W", "S", "S", "W", "S", "S", "W", "S", "S", "W", "S", "S", "W", "S", "S", "W", "S", "S", "W", "S", "S", "W", "S", "S", "W", "S", "S", "W", "S", "S", "W", "S", "S", "W", "S", "S", "Te", "Te", "Te", "Te", "Te", "Te", "Te", "Te", "Te", "Te", "Te", "Te", "Te", "Te", "W", "W", "W", "W", "W", "W", "W", "W", "W", "W", "W", "W", "W", "W", "Te", "Te", "Te", "Te", "Te", "Te", "Te", "Te", "Te", "Te", "Te", "Te", "Te", "Te", "Te", "Te", "Te", "Te", "Te", "Te", "Te", "Te", "Te", "Te", "Te", "Te", "Te", "Te", "W", "W", "W", "W", "W", "W", "W", "W", "W", "W", "W", "W", "W", "W", "Te", "Te", "Te", "Te", "Te", "Te", "Te", "Te", "Te", "Te", "Te", "Te", "Te", "Te"], "positions_A": [[9.642, 16.238, 23.42], [9.638, 18.069, 24.983], [9.644, 18.07, 21.859], [12.811, 16.233, 23.43], [12.807, 18.065, 24.994], [12.817, 18.06, 21.88], [11.225, 18.982, 23.426], [11.22, 20.814, 24.985], [11.227, 20.809, 21.859], [9.64, 21.727, 23.418], [9.639, 23.557, 24.982], [9.651, 23.561, 21.862], [15.979, 16.239, 23.424], [15.984, 18.067, 24.989], [15.978, 18.071, 21.866], [14.395, 18.978, 23.437], [14.393, 20.815, 24.992], [14.387, 20.805, 21.881], [12.804, 21.728, 23.428], [12.81, 23.559, 24.988], [12.81, 23.556, 21.86], [11.228, 24.473, 23.426], [11.225, 26.305, 24.989], [11.233, 26.309, 21.876], [9.639, 27.218, 23.426], [9.636, 29.048, 24.987], [9.638, 29.046, 21.864], [17.563, 18.984, 23.42], [17.565, 20.814, 24.982], [17.56, 20.815, 21.858], [15.978, 21.727, 23.425], [15.98, 23.558, 24.982], [15.976, 23.554, 21.859], [14.392, 24.47, 23.422], [14.398, 26.301, 24.986], [14.394, 26.299, 21.863], [12.813, 27.22, 23.429], [12.81, 29.051, 24.988], [12.806, 29.052, 21.868], [11.221, 29.963, 23.426], [11.222, 31.792, 24.988], [11.23, 31.791, 21.864], [17.565, 24.471, 23.418], [17.563, 26.3, 24.983], [17.57, 26.298, 21.858], [15.979, 27.213, 23.42], [15.979, 29.045, 24.983], [15.978, 29.041, 21.861], [14.395, 29.962, 23.423], [14.398, 31.791, 24.988], [14.398, 31.793, 21.863], [17.562, 29.96, 23.421], [17.565, 31.792, 24.982], [17.566, 31.793, 21.863], [0.131, -0.183, 18.507], [2.803, 2.252, 18.394], [5.607, 4.562, 18.471], [1.437, 9.285, 18.38], [8.264, 6.868, 18.482], [4.235, 11.547, 18.526], [6.894, 14.016, 18.415], [6.237, 1.043, 17.79], [8.969, 3.319, 17.917], [2.191, 5.754, 17.791], [7.584, 10.414, 17.798], [4.884, 8.041, 17.906], [0.854, 12.785, 17.894], [3.515, 15.088, 17.887], [7.952, 15.665, 16.483], [1.002, 1.393, 16.495], [3.908, 3.88, 16.494], [9.166, 8.438, 16.487], [6.531, 6.189, 16.487], [2.53, 10.965, 16.491], [5.106, 13.14, 16.536], [1.192, 15.084, 16.29], [3.806, 0.926, 16.282], [6.704, 3.402, 16.277], [2.604, 8.128, 16.256], [9.278, 5.604, 16.3], [5.188, 10.301, 16.297], [8.047, 12.824, 16.3], [8.248, 1.473, 14.878], [1.474, 3.755, 15.0], [4.191, 6.186, 14.92], [9.631, 10.851, 15.008], [6.867, 8.49, 14.904], [2.833, 13.228, 14.906], [5.522, 15.517, 15.017], [8.959, 14.391, 14.303], [2.123, 0.241, 14.296], [4.903, 2.561, 14.376], [0.826, 7.261, 14.372], [7.593, 4.982, 14.272], [3.491, 9.714, 14.261], [6.269, 11.979, 14.404], [6.894, 0.275, 11.141], [0.102, 2.628, 11.141], [2.818, 4.98, 11.141], [8.252, 9.686, 11.141], [5.535, 7.333, 11.141], [1.46, 12.039, 11.141], [4.177, 14.391, 11.141], [0.758, 15.594, 10.519], [3.475, 1.478, 10.519], [6.191, 3.83, 10.519], [2.116, 8.536, 10.519], [8.908, 6.183, 10.519], [4.833, 10.889, 10.519], [7.55, 13.242, 10.519], [8.652, 0.989, 9.177], [1.861, 3.341, 9.177], [4.577, 5.694, 9.177], [0.502, 10.4, 9.177], [7.294, 8.047, 9.177], [3.219, 12.752, 9.177], [5.936, 15.105, 9.177], [5.846, 1.484, 8.959], [8.563, 3.837, 8.959], [1.771, 6.189, 8.959], [7.205, 10.895, 8.959], [4.488, 8.542, 8.959], [0.413, 13.248, 8.959], [3.13, 15.601, 8.959], [8.308, 15.111, 7.606], [1.516, 0.994, 7.606], [4.233, 3.347, 7.606], [0.158, 8.053, 7.606], [6.95, 5.7, 7.606], [2.874, 10.406, 7.606], [5.591, 12.758, 7.606], [7.602, 2.201, 7.0], [0.81, 4.554, 7.0], [3.527, 6.907, 7.0], [8.961, 11.612, 7.0], [6.244, 9.26, 7.0], [2.169, 13.965, 7.0], [4.886, 16.318, 7.0]]}, "structure_after_dft": {"cell_A": [[9.509, 0.0, 0.0], [0.0, 16.469, 0.0], [0.0, 0.0, 31.994]], "symbols": ["W", "S", "S", "W", "S", "S", "W", "S", "S", "W", "S", "S", "W", "S", "S", "W", "S", "S", "W", "S", "S", "W", "S", "S", "W", "S", "S", "W", "S", "S", "W", "S", "S", "W", "S", "S", "W", "S", "S", "W", "S", "S", "W", "S", "S", "W", "S", "S", "W", "S", "S", "W", "S", "S", "Te", "Te", "Te", "Te", "Te", "Te", "Te", "Te", "Te", "Te", "Te", "Te", "Te", "Te", "W", "W", "W", "W", "W", "W", "W", "W", "W", "W", "W", "W", "W", "W", "Te", "Te", "Te", "Te", "Te", "Te", "Te", "Te", "Te", "Te", "Te", "Te", "Te", "Te", "Te", "Te", "Te", "Te", "Te", "Te", "Te", "Te", "Te", "Te", "Te", "Te", "Te", "Te", "W", "W", "W", "W", "W", "W", "W", "W", "W", "W", "W", "W", "W", "W", "Te", "Te", "Te", "Te", "Te", "Te", "Te", "Te", "Te", "Te", "Te", "Te", "Te", "Te"], "positions_A": [[9.643, 16.241, 23.373], [9.64, 18.069, 24.937], [9.646, 18.074, 21.809], [12.812, 16.233, 23.387], [12.809, 18.066, 24.951], [12.818, 18.06, 21.836], [11.228, 18.984, 23.38], [11.22, 20.815, 24.941], [11.229, 20.812, 21.81], [9.641, 21.728, 23.372], [9.64, 23.558, 24.937], [9.651, 23.563, 21.815], [15.98, 16.241, 23.376], [15.988, 18.068, 24.944], [15.978, 18.073, 21.814], [14.397, 18.981, 23.392], [14.395, 20.817, 24.947], [14.383, 20.808, 21.834], [12.805, 21.731, 23.384], [12.812, 23.561, 24.944], [12.81, 23.56, 21.811], [11.23, 24.476, 23.383], [11.227, 26.307, 24.948], [11.232, 26.314, 21.836], [9.639, 27.221, 23.383], [9.634, 29.051, 24.943], [9.64, 29.047, 21.812], [17.565, 18.986, 23.374], [17.565, 20.815, 24.936], [17.562, 20.816, 21.806], [15.978, 21.728, 23.376], [15.982, 23.558, 24.936], [15.974, 23.557, 21.808], [14.394, 24.473, 23.378], [14.4, 26.302, 24.943], [14.395, 26.302, 21.814], [12.816, 27.223, 23.387], [12.811, 29.054, 24.946], [12.804, 29.054, 21.824], [11.221, 29.965, 23.383], [11.22, 31.794, 24.944], [11.23, 31.791, 21.814], [17.566, 24.472, 23.371], [17.564, 26.298, 24.939], [17.569, 26.302, 21.809], [15.982, 27.214, 23.377], [15.981, 29.046, 24.938], [15.976, 29.042, 21.816], [14.396, 29.965, 23.379], [14.401, 31.792, 24.943], [14.395, 31.794, 21.812], [17.563, 29.963, 23.373], [17.566, 31.794, 24.935], [17.564, 31.797, 21.811], [0.127, -0.14, 18.371], [2.834, 2.229, 18.353], [5.571, 4.568, 18.345], [1.478, 9.247, 18.348], [8.264, 6.914, 18.353], [4.208, 11.606, 18.369], [6.922, 13.981, 18.374], [6.262, 1.007, 17.762], [8.979, 3.356, 17.762], [2.19, 5.71, 17.755], [7.62, 10.41, 17.762], [4.902, 8.056, 17.755], [0.836, 12.766, 17.771], [3.546, 15.123, 17.781], [7.896, 15.595, 16.421], [1.097, 1.476, 16.413], [3.822, 3.832, 16.404], [9.243, 8.527, 16.403], [6.536, 6.183, 16.396], [2.461, 10.886, 16.418], [5.178, 13.24, 16.429], [1.191, 15.102, 16.202], [3.899, 0.981, 16.196], [6.624, 3.336, 16.18], [2.539, 8.037, 16.177], [9.335, 5.685, 16.184], [5.258, 10.392, 16.19], [7.98, 12.748, 16.202], [8.25, 1.45, 14.868], [1.456, 3.804, 14.866], [4.172, 6.16, 14.858], [9.606, 10.869, 14.876], [6.885, 8.518, 14.861], [2.819, 13.221, 14.883], [5.532, 15.568, 14.884], [8.955, 14.368, 14.249], [2.159, 0.249, 14.241], [4.876, 2.595, 14.235], [0.796, 7.308, 14.227], [7.595, 4.954, 14.225], [3.513, 9.671, 14.235], [6.234, 12.025, 14.248], [6.894, 0.275, 11.289], [0.102, 2.628, 11.289], [2.818, 4.98, 11.289], [8.252, 9.686, 11.289], [5.535, 7.333, 11.289], [1.46, 12.039, 11.289], [4.177, 14.391, 11.289], [0.758, 15.594, 10.655], [3.475, 1.478, 10.655], [6.191, 3.83, 10.655], [2.116, 8.536, 10.655], [8.908, 6.183, 10.655], [4.833, 10.889, 10.655], [7.55, 13.242, 10.655], [8.652, 0.989, 9.337], [1.861, 3.341, 9.337], [4.577, 5.694, 9.337], [0.502, 10.4, 9.337], [7.294, 8.047, 9.337], [3.219, 12.752, 9.337], [5.936, 15.105, 9.337], [5.846, 1.484, 9.11], [8.563, 3.837, 9.11], [1.771, 6.189, 9.11], [7.205, 10.895, 9.11], [4.488, 8.542, 9.11], [0.413, 13.248, 9.11], [3.13, 15.601, 9.11], [8.308, 15.111, 7.768], [1.516, 0.994, 7.768], [4.233, 3.347, 7.768], [0.158, 8.053, 7.768], [6.95, 5.7, 7.768], [2.874, 10.406, 7.768], [5.591, 12.758, 7.768], [7.602, 2.201, 7.162], [0.81, 4.554, 7.162], [3.527, 6.907, 7.162], [8.961, 11.612, 7.162], [6.244, 9.26, 7.162], [2.169, 13.965, 7.162], [4.886, 16.318, 7.162]]}}, {"contact_thickness": "2 layers", "contact_strains": [0.0099, -0.0193], "area_A2": 174.0, "weight": 0.668, "values": {"electron_barrier_eV": 0.791, "hole_barrier_eV": 1.276, "work_function_of_slab_underside_eV": 4.543, "vacuum_level_change_on_adding_sheet_eV": 0.082, "rigid_work_of_separation_J_per_m2": 0.269, "spacing_between_outer_planes_A": 3.45}, "largest_force_eV_per_A": 0.029, "structure_from_learned_potential": {"cell_A": [[-6.339, 0.0, 0.0], [-0.0, -27.449, 0.0], [0.0, 0.0, 32.291]], "symbols": ["W", "S", "S", "W", "S", "S", "W", "S", "S", "W", "S", "S", "W", "S", "S", "W", "S", "S", "W", "S", "S", "W", "S", "S", "W", "S", "S", "W", "S", "S", "W", "S", "S", "W", "S", "S", "W", "S", "S", "W", "S", "S", "W", "S", "S", "W", "S", "S", "W", "S", "S", "W", "S", "S", "W", "S", "S", "W", "S", "S", "Te", "Te", "Te", "Te", "Te", "Te", "Te", "Te", "Te", "Te", "Te", "Te", "Te", "Te", "Te", "Te", "W", "W", "W", "W", "W", "W", "W", "W", "W", "W", "W", "W", "W", "W", "W", "W", "Te", "Te", "Te", "Te", "Te", "Te", "Te", "Te", "Te", "Te", "Te", "Te", "Te", "Te", "Te", "Te", "Te", "Te", "Te", "Te", "Te", "Te", "Te", "Te", "Te", "Te", "Te", "Te", "Te", "Te", "Te", "Te", "W", "W", "W", "W", "W", "W", "W", "W", "W", "W", "W", "W", "W", "W", "W", "W", "Te", "Te", "Te", "Te", "Te", "Te", "Te", "Te", "Te", "Te", "Te", "Te", "Te", "Te", "Te", "Te"], "positions_A": [[-11.293, -51.609, 23.715], [-11.291, -49.777, 25.274], [-11.289, -49.779, 22.152], [-8.124, -51.607, 23.713], [-8.122, -49.777, 25.274], [-8.116, -49.778, 22.15], [-9.706, -48.864, 23.712], [-9.707, -47.039, 25.282], [-9.709, -47.032, 22.157], [-11.291, -46.12, 23.726], [-11.291, -44.29, 25.291], [-11.286, -44.287, 22.176], [-6.537, -48.863, 23.713], [-6.539, -47.037, 25.282], [-6.539, -47.024, 22.163], [-8.125, -46.118, 23.723], [-8.124, -44.291, 25.29], [-8.121, -44.29, 22.164], [-9.705, -43.373, 23.728], [-9.709, -41.537, 25.281], [-9.71, -41.552, 22.155], [-11.294, -40.633, 23.715], [-11.294, -38.79, 25.262], [-11.292, -38.815, 22.143], [-6.54, -43.378, 23.731], [-6.542, -41.537, 25.282], [-6.543, -41.558, 22.168], [-8.128, -40.629, 23.714], [-8.126, -38.79, 25.261], [-8.12, -38.807, 22.138], [-9.709, -37.884, 23.694], [-9.711, -36.052, 25.252], [-9.714, -36.054, 22.13], [-11.296, -35.138, 23.692], [-11.294, -33.314, 25.263], [-11.291, -33.295, 22.144], [-6.54, -37.885, 23.695], [-6.542, -36.052, 25.252], [-6.542, -36.055, 22.132], [-8.128, -35.138, 23.691], [-8.126, -33.315, 25.263], [-8.121, -33.301, 22.139], [-9.708, -32.391, 23.707], [-9.709, -30.57, 25.282], [-9.71, -30.555, 22.156], [-11.293, -29.649, 23.727], [-11.292, -27.817, 25.289], [-11.287, -27.821, 22.174], [-6.542, -32.392, 23.709], [-6.542, -30.568, 25.283], [-6.544, -30.551, 22.169], [-8.129, -29.644, 23.725], [-8.125, -27.816, 25.288], [-8.121, -27.816, 22.162], [-9.706, -26.901, 23.724], [-9.708, -25.067, 25.279], [-9.71, -25.075, 22.154], [-6.54, -26.906, 23.726], [-6.54, -25.068, 25.28], [-6.539, -25.084, 22.16], [0.519, -0.011, 18.718], [0.559, -3.453, 18.703], [0.536, -6.88, 18.705], [0.534, -10.298, 18.71], [0.558, -13.723, 18.704], [0.517, -17.167, 18.719], [0.546, -20.602, 18.724], [0.546, -24.025, 18.726], [-2.654, -25.751, 18.13], [-2.653, -1.723, 18.125], [-2.653, -5.164, 18.111], [-2.652, -8.589, 18.112], [-2.654, -12.012, 18.114], [-2.653, -15.453, 18.126], [-2.656, -18.875, 18.132], [-2.659, -22.314, 18.131], [-5.154, -25.745, 16.734], [-5.152, -1.716, 16.724], [-5.149, -5.168, 16.712], [-5.15, -8.592, 16.714], [-5.149, -12.006, 16.715], [-5.154, -15.461, 16.726], [-5.156, -18.879, 16.733], [-5.153, -22.314, 16.733], [-1.08, -0.01, 16.53], [-1.074, -3.442, 16.53], [-1.074, -6.883, 16.519], [-1.075, -10.302, 16.52], [-1.075, -13.738, 16.532], [-1.082, -17.173, 16.532], [-1.078, -20.596, 16.544], [-1.077, -24.035, 16.544], [-3.578, -0.004, 15.142], [-3.574, -3.438, 15.144], [-3.571, -6.878, 15.13], [-3.57, -10.303, 15.13], [-3.575, -13.74, 15.148], [-3.58, -17.173, 15.143], [-3.575, -20.598, 15.156], [-3.574, -24.029, 15.155], [-0.428, -25.741, 14.547], [-0.431, -1.725, 14.542], [-0.433, -5.157, 14.536], [-0.423, -8.593, 14.528], [-0.431, -12.027, 14.537], [-0.433, -15.457, 14.544], [-0.43, -18.89, 14.547], [-0.434, -22.315, 14.556], [-4.384, -25.734, 11.177], [-4.384, -1.716, 11.177], [-4.384, -5.147, 11.177], [-4.384, -8.578, 11.177], [-4.384, -12.009, 11.177], [-4.384, -15.44, 11.177], [-4.384, -18.871, 11.177], [-4.384, -22.302, 11.177], [-1.179, 0.0, 10.575], [-1.179, -3.431, 10.575], [-1.179, -6.862, 10.575], [-1.179, -10.293, 10.575], [-1.179, -13.724, 10.575], [-1.179, -17.156, 10.575], [-1.179, -20.587, 10.575], [-1.179, -24.018, 10.575], [-5.007, 0.0, 9.182], [-5.007, -3.431, 9.182], [-5.007, -6.862, 9.182], [-5.007, -10.293, 9.182], [-5.007, -13.724, 9.182], [-5.007, -17.156, 9.182], [-5.007, -20.587, 9.182], [-5.007, -24.018, 9.182], [-2.755, -25.734, 8.992], [-2.755, -1.716, 8.992], [-2.755, -5.147, 8.992], [-2.755, -8.578, 8.992], [-2.755, -12.009, 8.992], [-2.755, -15.44, 8.992], [-2.755, -18.871, 8.992], [-2.755, -22.302, 8.992], [-0.245, -25.734, 7.596], [-0.245, -1.716, 7.596], [-0.245, -5.147, 7.596], [-0.245, -8.578, 7.596], [-0.245, -12.009, 7.596], [-0.245, -15.44, 7.596], [-0.245, -18.871, 7.596], [-0.245, -22.302, 7.596], [-3.374, 0.0, 7.0], [-3.374, -3.431, 7.0], [-3.374, -6.862, 7.0], [-3.374, -10.293, 7.0], [-3.374, -13.724, 7.0], [-3.374, -17.156, 7.0], [-3.374, -20.587, 7.0], [-3.374, -24.018, 7.0]]}, "structure_after_dft": {"cell_A": [[-6.339, 0.0, 0.0], [-0.0, -27.449, 0.0], [0.0, 0.0, 32.291]], "symbols": ["W", "S", "S", "W", "S", "S", "W", "S", "S", "W", "S", "S", "W", "S", "S", "W", "S", "S", "W", "S", "S", "W", "S", "S", "W", "S", "S", "W", "S", "S", "W", "S", "S", "W", "S", "S", "W", "S", "S", "W", "S", "S", "W", "S", "S", "W", "S", "S", "W", "S", "S", "W", "S", "S", "W", "S", "S", "W", "S", "S", "Te", "Te", "Te", "Te", "Te", "Te", "Te", "Te", "Te", "Te", "Te", "Te", "Te", "Te", "Te", "Te", "W", "W", "W", "W", "W", "W", "W", "W", "W", "W", "W", "W", "W", "W", "W", "W", "Te", "Te", "Te", "Te", "Te", "Te", "Te", "Te", "Te", "Te", "Te", "Te", "Te", "Te", "Te", "Te", "Te", "Te", "Te", "Te", "Te", "Te", "Te", "Te", "Te", "Te", "Te", "Te", "Te", "Te", "Te", "Te", "W", "W", "W", "W", "W", "W", "W", "W", "W", "W", "W", "W", "W", "W", "W", "W", "Te", "Te", "Te", "Te", "Te", "Te", "Te", "Te", "Te", "Te", "Te", "Te", "Te", "Te", "Te", "Te"], "positions_A": [[-11.296, -51.606, 23.608], [-11.295, -49.775, 25.167], [-11.293, -49.775, 22.039], [-8.127, -51.605, 23.608], [-8.123, -49.776, 25.168], [-8.122, -49.775, 22.038], [-9.708, -48.861, 23.607], [-9.711, -47.042, 25.185], [-9.712, -47.024, 22.053], [-11.292, -46.115, 23.629], [-11.291, -44.291, 25.202], [-11.286, -44.277, 22.081], [-6.54, -48.859, 23.606], [-6.542, -47.038, 25.184], [-6.544, -47.012, 22.066], [-8.13, -46.114, 23.629], [-8.126, -44.292, 25.203], [-8.126, -44.281, 22.07], [-9.706, -43.367, 23.641], [-9.71, -41.534, 25.198], [-9.711, -41.546, 22.064], [-11.294, -40.629, 23.63], [-11.294, -38.787, 25.176], [-11.292, -38.811, 22.05], [-6.541, -43.376, 23.644], [-6.543, -41.536, 25.199], [-6.546, -41.554, 22.088], [-8.129, -40.624, 23.63], [-8.124, -38.785, 25.176], [-8.123, -38.805, 22.045], [-9.709, -37.88, 23.606], [-9.711, -36.051, 25.167], [-9.713, -36.051, 22.038], [-11.295, -35.134, 23.606], [-11.293, -33.314, 25.181], [-11.29, -33.291, 22.056], [-6.539, -37.883, 23.607], [-6.541, -36.051, 25.166], [-6.542, -36.051, 22.044], [-8.127, -35.136, 23.605], [-8.124, -33.317, 25.182], [-8.124, -33.297, 22.051], [-9.707, -32.39, 23.626], [-9.71, -30.569, 25.202], [-9.711, -30.556, 22.068], [-11.292, -29.648, 23.644], [-11.291, -27.811, 25.198], [-11.287, -27.826, 22.077], [-6.541, -32.392, 23.627], [-6.543, -30.567, 25.203], [-6.547, -30.55, 22.092], [-8.131, -29.643, 23.643], [-8.126, -27.809, 25.198], [-8.126, -27.822, 22.066], [-9.707, -26.898, 23.629], [-9.711, -25.06, 25.178], [-9.713, -25.078, 22.047], [-6.54, -26.907, 23.631], [-6.542, -25.064, 25.177], [-6.543, -25.09, 22.059], [0.25, 0.007, 18.614], [0.28, -3.436, 18.601], [0.263, -6.861, 18.612], [0.262, -10.289, 18.612], [0.282, -13.71, 18.6], [0.249, -17.154, 18.614], [0.272, -20.595, 18.611], [0.274, -24.005, 18.61], [-2.968, -25.733, 18.024], [-2.967, -1.71, 18.024], [-2.97, -5.146, 18.024], [-2.967, -8.574, 18.019], [-2.97, -12.001, 18.022], [-2.967, -15.439, 18.026], [-2.967, -18.866, 18.024], [-2.973, -22.299, 18.024], [-5.453, -25.729, 16.631], [-5.451, -1.707, 16.629], [-5.448, -5.152, 16.621], [-5.452, -8.575, 16.629], [-5.449, -11.995, 16.62], [-5.451, -15.441, 16.629], [-5.453, -18.87, 16.633], [-5.449, -22.3, 16.62], [-1.375, 0.006, 16.443], [-1.373, -3.432, 16.447], [-1.373, -6.858, 16.444], [-1.373, -10.289, 16.443], [-1.372, -13.718, 16.447], [-1.375, -17.154, 16.444], [-1.374, -20.587, 16.448], [-1.373, -24.013, 16.448], [-3.857, 0.006, 15.067], [-3.854, -3.427, 15.069], [-3.853, -6.862, 15.063], [-3.853, -10.286, 15.062], [-3.854, -13.723, 15.069], [-3.858, -17.155, 15.068], [-3.853, -20.581, 15.067], [-3.852, -24.017, 15.066], [-0.754, -25.727, 14.458], [-0.756, -1.714, 14.458], [-0.758, -5.143, 14.453], [-0.753, -8.574, 14.455], [-0.759, -12.006, 14.453], [-0.756, -15.436, 14.458], [-0.754, -18.871, 14.459], [-0.761, -22.299, 14.455], [-4.384, -25.734, 11.384], [-4.384, -1.716, 11.384], [-4.384, -5.147, 11.384], [-4.384, -8.578, 11.384], [-4.384, -12.009, 11.384], [-4.384, -15.44, 11.384], [-4.384, -18.871, 11.384], [-4.384, -22.302, 11.384], [-1.179, 0.0, 10.765], [-1.179, -3.431, 10.765], [-1.179, -6.862, 10.765], [-1.179, -10.293, 10.765], [-1.179, -13.724, 10.765], [-1.179, -17.156, 10.765], [-1.179, -20.587, 10.765], [-1.179, -24.018, 10.765], [-5.007, 0.0, 9.396], [-5.007, -3.431, 9.396], [-5.007, -6.862, 9.396], [-5.007, -10.293, 9.396], [-5.007, -13.724, 9.396], [-5.007, -17.156, 9.396], [-5.007, -20.587, 9.396], [-5.007, -24.018, 9.396], [-2.755, -25.734, 9.201], [-2.755, -1.716, 9.201], [-2.755, -5.147, 9.201], [-2.755, -8.578, 9.201], [-2.755, -12.009, 9.201], [-2.755, -15.44, 9.201], [-2.755, -18.871, 9.201], [-2.755, -22.302, 9.201], [-0.245, -25.734, 7.821], [-0.245, -1.716, 7.821], [-0.245, -5.147, 7.821], [-0.245, -8.578, 7.821], [-0.245, -12.009, 7.821], [-0.245, -15.44, 7.821], [-0.245, -18.871, 7.821], [-0.245, -22.302, 7.821], [-3.374, 0.0, 7.218], [-3.374, -3.431, 7.218], [-3.374, -6.862, 7.218], [-3.374, -10.293, 7.218], [-3.374, -13.724, 7.218], [-3.374, -17.156, 7.218], [-3.374, -20.587, 7.218], [-3.374, -24.018, 7.218]]}}], "run_times": ["starting structure from the learned potential PET-MAD, 2 runs (138 to 156 atoms): 63 to 69 s each on 16 vCPUs (AMD EPYC, Intel Xeon).", "r²SCAN+rVV10 relaxation in our DFT code, 2 runs (138 to 156 atoms): 3,526 to 3,707 s each on 60 vCPUs (AMD EPYC).", "r²SCAN+rVV10 single point in our DFT code, 2 runs (138 to 156 atoms): 200 to 275 s each on 60 vCPUs (AMD EPYC).", "r²SCAN+rVV10 single points on the whole and its two parts in our DFT code (138 atoms): 229 s on 60 vCPUs (AMD EPYC).", "r²SCAN+rVV10 single points on the whole and its two parts in our DFT code (156 atoms): 439 s on 60 vCPUs (AMD EPYC)."]}